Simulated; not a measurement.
{"formula": "K2TlMoF6", "space_group": "P2_1/c", "property": "electric field gradients and quadrupole couplings", "method": {"name": "r²SCAN+U (U = 2.7 eV on Mo)", "program": "dft", "known_error": "In our tests on 74 crystals, none a known magnet or with a U, 83 quadrupole couplings lay typically 10% from the measured ones, but small ones can be far off, and in four salts with nearly degenerate d orbitals Fe's Mössbauer splittings were mostly 1.6 to 3 times too large."}, "notes": ["The gradients are for atoms at rest. Vzz is the tensor's principal value of largest size. A coupling is the size of eQVzz/h, for the isotope's tabulated quadrupole moment Q (Stone, IAEA, INDC(NDS)-0833, 2021). A site's number counts its element's sites in the structure's order.", "Spin–orbit coupling is left out, which can move the gradients at and beside Tl. In our tests it moved some heavy elements' by next to nothing, and Bi's in Bi₂Se₃ by over half.", "We haven't compared a gradient at Tl with measurement, so the known error doesn't cover it.", "The gradients are those of the magnetic state, whose order, uneven filling of the orbitals or slight distortion can give a site a gradient or an asymmetry that the structure's symmetry forbids. Where it makes a site's atoms differ, the largest is given. An NQR line leaves out the hyperfine field of that order, which would split it.", "The remaining notes are on the crystal's structure and ground state.", "The gap in r²SCAN+U may be too narrow, but a U on Mo or W can also open a gap in a crystal that is really a metal.", "r²SCAN+U can choose the wrong magnetic order, or give one to a crystal that really has none."], "caution": "Some of these results are doubtful; see the notes after them.", "values": {"sites": {"K": {"Vzz_1e21_V_per_m2": 1.6, "asymmetry": 0.99, "isotope": "39K", "quadrupole_coupling_size_MHz": 2.33, "highest_NQR_line_MHz": 1.34}, "Tl": {"Vzz_1e21_V_per_m2": -6.93, "asymmetry": 0.34}, "Mo": {"Vzz_1e21_V_per_m2": 0.89, "asymmetry": 0.39, "isotope": "95Mo", "quadrupole_coupling_size_MHz": 0.473, "highest_NQR_line_MHz": 0.138}, "F1": {"Vzz_1e21_V_per_m2": 7.1, "asymmetry": 0.1}, "F2": {"Vzz_1e21_V_per_m2": 7.15, "asymmetry": 0.05}, "F3": {"Vzz_1e21_V_per_m2": 6.97, "asymmetry": 0.09}}}, "structure": {"cell": {"a": 6.229, "b": 6.63, "c": 10.669, "beta": 124.08}, "sites": [["K", "4e", 0.2218, 0.0531, 0.7402], ["Tl", "2a", 0, 0, 0], ["Mo", "2d", 0.5, 0, 0.5], ["F", "4e", 0.1847, 0.1652, 0.4583], ["F", "4e", 0.2586, 0.7493, 0.4138], ["F", "4e", 0.4102, 0.0777, 0.2878]], "relaxed_in": "r²SCAN+U (U = 2.7 eV on Mo)", "starting_structure": "a calculated one from the Alexandria database"}, "ground_state": {"method": "r²SCAN+U", "program": "dft", "energy_above_hull_meV_per_atom": 10, "magnetic_order": "ferromagnetic", "kind_of_order_is_decided_in_this_method": false}, "notes_on_the_results": {"notes": ["Where the asymmetry is near 1, Vzz's sign and axis say little.", "The remaining notes are on the crystal's structure and ground state.", "The magnetic order is undecided, since the lowest states are too close to rank with confidence.", "The gap depends on the order: in r²SCAN+U and on the same k-points, another state, with opposed spins and no net moment, has a gap that is 0.12 eV wider."]}, "run_times": {"this_property": ["r²SCAN+U single point with electric field gradients (20 atoms, 120 k-points, spin-polarised): 49 s on 16 vCPUs (Intel Xeon)."]}}